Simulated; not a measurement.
{"material": "amorphous Ta₅₁Al₃₁Zr₁₈ oxide", "nominal_atomic_percent": {"Al": 10.0, "O": 67.74, "Ta": 16.45, "Zr": 5.81}, "how_its_cells_were_made": "The learned potential PET-MAD-S 1.6 cooled 6 melts of about 99 atoms (starting temperature 3900 to 4400 K) at 87 to 97 K/ps, with its pressure corrected to DFT's, to 45% of their starting temperature, and then to 300 K in a few ps. VASP, in r²SCAN+rVV10 without spin, then relaxed each glass's atoms and volume at 0 K. Springs kept the hot anions from pairing. So fast a quench leaves more disorder than a real glass has, and the composition may really crystallise or unmix.", "cell": "Number 1 of 6. One cell's values scatter about the glass's.", "atoms_in_the_cell": {"Al": 10, "O": 67, "Ta": 16, "Zr": 6}, "structure": {"method": "A learned potential's quench, last relaxed in r²SCAN+rVV10 by our DFT code.", "cubic_cell_side_angstrom": 10.93, "positions_angstrom": {"Al": [[1.73, 2.29, 6.9], [2.94, 3.79, 5.23], [4.14, 3.79, 2.11], [7.09, 8.27, 3.36], [4.32, 0.62, 6.19], [2.06, 9.82, 3.5], [8.55, 4.06, 10.77], [6.08, 7.04, 0.97], [2.0, 10.69, 7.87], [9.67, 5.05, 2.78]], "O": [[3.07, 3.19, 3.39], [0.43, 0.67, 10.58], [1.45, 7.42, 3.25], [7.51, 7.59, 0.17], [4.71, 4.25, 5.41], [1.71, 0.56, 4.0], [3.59, 7.13, 6.85], [1.69, 3.42, 10.2], [3.4, 2.08, 6.17], [5.6, 4.3, 2.91], [5.94, 7.83, 8.81], [1.84, 1.89, 1.54], [9.54, 8.05, 9.4], [5.95, 9.93, 10.47], [3.02, 9.77, 2.07], [9.32, 2.85, 9.75], [8.58, 10.27, 10.52], [9.36, 0.83, 8.42], [9.47, 5.47, 10.32], [3.35, 8.36, 9.36], [9.85, 6.41, 4.06], [0.96, 9.41, 8.25], [8.75, 4.18, 4.07], [4.62, 8.05, 0.86], [6.94, 4.9, 5.76], [0.59, 6.52, 8.88], [10.32, 1.5, 3.46], [8.73, 1.58, 1.04], [2.4, 4.18, 7.0], [3.35, 5.31, 1.62], [6.87, 3.87, 10.32], [4.51, 10.9, 4.59], [7.84, 9.46, 7.95], [5.18, 0.69, 1.94], [7.19, 7.21, 4.86], [10.44, 6.25, 1.7], [5.81, 8.96, 6.46], [2.22, 5.35, 4.46], [8.68, 8.51, 2.75], [3.48, 0.28, 10.74], [7.58, 3.16, 7.53], [2.25, 1.36, 8.61], [9.49, 1.66, 5.95], [6.51, 6.71, 2.62], [0.22, 9.62, 3.6], [1.5, 6.52, 0.34], [0.34, 3.01, 7.87], [0.29, 4.01, 2.74], [5.91, 1.41, 6.35], [3.43, 5.25, 9.41], [4.36, 6.75, 4.36], [1.1, 0.56, 6.55], [6.02, 9.39, 2.48], [3.7, 10.31, 7.36], [9.62, 4.57, 6.73], [0.87, 7.14, 6.24], [4.29, 3.06, 0.46], [8.67, 4.14, 1.6], [5.31, 5.84, 10.9], [8.79, 7.19, 6.74], [9.68, 9.52, 6.03], [2.6, 8.98, 4.93], [10.71, 8.53, 0.9], [7.33, 9.82, 4.54], [5.0, 3.43, 8.28], [7.09, 1.63, 3.71], [1.26, 2.89, 5.16]], "Ta": [[9.41, 2.57, 7.58], [10.54, 6.93, 10.61], [5.78, 5.64, 4.23], [4.49, 8.46, 7.8], [2.08, 1.61, 10.59], [7.72, 8.8, 6.2], [5.07, 4.14, 10.08], [8.77, 5.6, 5.53], [1.26, 2.27, 3.33], [5.89, 3.23, 6.68], [2.45, 7.15, 5.24], [9.51, 0.94, 10.33], [10.44, 8.08, 2.69], [7.4, 8.94, 9.8], [6.01, 0.09, 3.57], [4.52, 10.1, 0.96]], "Zr": [[10.66, 0.17, 5.17], [1.53, 4.69, 8.64], [8.64, 2.44, 2.83], [1.6, 5.6, 2.42], [10.63, 8.11, 7.61], [3.38, 6.86, 10.67]]}}, "density": {"method": "The volume that VASP's r²SCAN+rVV10 gave after the learned potential's quench.", "known_error": "It was 4% from the measured density (root mean square) in 45 oxide glasses and dense films.", "g_per_cm3": 6.08}, "thermal_conductivity": {"method": "Calculated by the harmonic theory of Allen and Feldman, in r²SCAN+rVV10 without spin, by our plane-wave PAW DFT code. That relaxed the cell's atoms again at its volume, to 0.003 eV/Å, and found its force constants by perturbation theory, at 500 eV and Γ. They were interpolated to 4×4×4 wavevectors, with the long-ranged forces of the Born charges. A mode's diffusivity sums its couplings to the others by the heat flux, and we gave that sum's delta function a Gaussian's standard deviation of 1.2 meV, which is four spacings of the lower half of the modes. The modes have Bose–Einstein statistics, and the structure is frozen at every temperature. Anharmonicity, the long free paths of sound waves, any electrons' heat and a film's interfaces are left out.", "known_error": "It usually reads low, and it failed its check on films. For about 55 bulk oxide glasses at room temperature, it gave a median 0.8 of the measured value, and 0.65 to 1.1 for eight in ten. About a quarter of those were measured as diffusivities, which we multiplied by our own heat capacities. For 19 oxide and nitride films the median was 0.8 too, but that range was 0.5 to 1.6, and it predicted the changes between one laboratory's films no better than assuming none. In–Zn and In–Ga–Zn oxides read 0.45 to 0.75, and no oxide of Hf or Zr could be checked. Other temperatures are nearly unchecked, and the cold values can be much lower still, as Si₃N₄'s was at 100 K.", "at_300_k_w_per_m_k": 0.725, "along_x_y_and_z_at_300_k_w_per_m_k": [0.725, 0.644, 0.807], "by_temperature_w_per_m_k": {"100 K": 0.36, "150 K": 0.497, "200 K": 0.596, "250 K": 0.67, "300 K": 0.725, "400 K": 0.798, "500 K": 0.841, "600 K": 0.867}}, "dielectric_response": {"method": "Perturbation theory in r²SCAN+rVV10 by our DFT code, on a shifted 2×2×2 mesh, with the ions' part from the harmonic modes at Γ. One soft mode can dominate that part in a cell.", "known_error": "These weren't themselves checked against measurements. In 356 oxide cells both constants were a median 2% above those of a method in VASP, whose static constant erred by about 25% against measured oxides. That one was 1.6 to 1.8 times too high for five of nine films with much La or Zr, and only 0.4 to 0.6 of the four highest measured constants, those of Nb₂O₅, SrTa₂O₆, LaLuO₃ and a bismuth borate.", "electronic_dielectric_constant": 3.87, "static_dielectric_constant": 14.4, "mean_born_charges_e": {"Al": 3.16, "O": -2.31, "Ta": 5.82, "Zr": 5.0}}, "run_times": ["r²SCAN+rVV10 relaxation, perturbation theory with a field and Allen–Feldman sums in our DFT code (99 atoms): 459 s on 16 vCPUs (AMD EPYC)."]}